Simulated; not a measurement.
{"formula": "Ca2Cu3Ga5", "space_group": "P-4m2", "property": "optical response and colour of a metal", "method": {"name": "r²SCAN", "program": "dft", "known_error": "In our tests on 21 metals, its reflectance near 633 nm missed the measured one by 4 percentage points in the median, but by 19 to 28 in copper, TiN and AuAl₂, and in an earlier test by 38 in VN."}, "notes": ["The spectrum is that of independent particles, without local fields or spin–orbit coupling. The free electrons' damping isn't calculated, but taken as 0.1 eV. The transitions between bands are smeared by 0.1 eV, and their lifetimes, which would smooth peaks and dips, are left out.", "A reflectance is a flat surface's at normal incidence, and the colour is that of its mirror reflection in daylight. They and ε are means over polarisations. The film is free-standing and has that mean ε, and the sunlight is AM1.5G. The sphere is far smaller than the wavelength, and a value for a range is a mean over photon energy.", "r²SCAN puts the filled d bands of Cu too high, so any transitions from them begin too low, in a true metal by some tenths of an eV.", "The lowest plasmon is taken as the first energy at which ε₁ rises through zero with an ε₂ under 2, or under 5 if that zero is sharp. The strongest peak of energy loss can lie far higher. Over 8 eV ε₁ often grazes zero, so the plasmon can be many eV wide, and another zero could have counted. Its energy hasn't been tested against measurement."], "values": {"unscreened_plasma_energy_of_free_electrons_eV": 5.34, "least_unscreened_plasma_energy_over_polarisations_eV": 2.68, "polarisation_of_plasmon_and_onset": "across c", "lowest_plasmon_eV": 12.99, "interband_onset_eV": null, "reflectance_percent": {"450 nm": 62, "550 nm": 63, "633 nm": 64, "650 nm": 65}, "permittivity_at_633_nm": {"ε1": -8.5, "ε2": 25}, "interband_ε2": {"0.5 eV": 31, "0.75 eV": 35, "1 eV": 43, "1.25 eV": 38, "1.5 eV": 26, "2 eV": 25, "3 eV": 13, "5 eV": 5.8}, "plasmonic_quality_−ε1/ε2_at_633_nm": 0.34, "colour_CIELAB": {"L*": 84, "a*": 1, "b*": 1, "C*": 1}, "sunlight_absorbed_by_an_opaque_piece_percent": 34, "daylight_through_a_10_nm_film_percent": 19, "width_of_hyperbolic_range_eV": 0.0, "absorption_of_a_small_sphere_in_water_um2_per_um3": {"400 to 700 nm": 13, "700 to 1350 nm": 4.1}, "mean_interband_ε2_from_800_to_2500_nm": 35}, "structure": {"cell": {"a": 4.249, "c": 10.065}, "sites": [["Ca", "2g", 0, 0.5, 0.2367], ["Cu", "1a", 0, 0, 0], ["Cu", "2g", 0, 0.5, 0.8883], ["Ga", "1b", 0.5, 0.5, 0], ["Ga", "1c", 0.5, 0.5, 0.5], ["Ga", "1d", 0, 0, 0.5], ["Ga", "2g", 0, 0.5, 0.6539]], "relaxed_in": "r²SCAN", "starting_structure": "a calculated one from the Alexandria database"}, "ground_state": {"method": "r²SCAN", "program": "dft", "energy_above_hull_meV_per_atom": 75, "magnetic_order": "none"}, "notes_on_the_results": {"notes": ["The free electrons' plasma energy is 5.34 eV (6.3 across c and 2.7 along c). The plasmon is given for light polarised across c, where the crystal conducts best. That polarisation's ε₁ first rises through zero at 1.45 eV, but with an ε₂ of 18 that is too damped to count as a plasmon. The lowest zero that is sharp, or has little loss, is the plasmon at 12.99 eV.", "Up to 8 eV, the mean ε₂ of the transitions between bands has local peaks of 42 at 1.0 eV and 37 at 1.7 eV. For light polarised across c, the ε₂ of the transitions between bands is already over 1 at 0.3 eV, the lowest energy that is looked at, so no onset is given. A clear window, in which it stays under 1 just above the plasmon, is looked for only where the plasmon lies under 5 eV.", "At 633 nm, depending on the polarisation, it reflects 66% across c and 60% along c, a contrast of 5 points by the unrounded values.", "The absorption of a small sphere of it in water has no strong, clear peak between 0.5 and 5 eV, but rises to 90 μm² per μm³ by 5 eV. The sphere's plasmon needs ε₁ near −3.5 and a small ε₂.", "From 0.3 eV, the lowest energy that is looked at, to 1.23 eV, ε₁ is negative for one polarisation and positive for another, and that is the widest of several such stretches. But to count as hyperbolic it has to be larger in size than ε₂ in both, and no such range is 0.05 eV wide. Within that stretch it comes nearest at 0.83 eV, where ε is −34 + 37i across c and 41 + 45i along c."]}, "run_times": {"this_property": ["r²SCAN single point with independent-particle optics (10 atoms, 294 k-points, 147-point k-mesh for the optics, 137 bands, k·p interpolation between the k-points): 2.1 min on 4 vCPUs (Intel Xeon)."]}}